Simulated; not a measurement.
{"film": "amorphous Ga–Zn oxide (Ga:Zn = 1:2)", "defect": "one added H", "method": "Plane-wave PAW DFT in VASP 6.6.1, with the potentials In_d, Ga_d_GW, Zn, O and H, at 450 eV, in a periodic amorphous cell of about 72 metal atoms, made self-consistent at the one k-point (¼, ¼, ¼). Each run begins with a rough one in PBEsol, which in a charged cell gives a BRMIX warning, as it starts from neutral atoms. Every run is a single point at a structure that r²SCAN relaxed in our DFT code, in a cell that a learned potential had quenched. A defect's structure is a minimum from a search about one site. It needn't be the lowest there, nor its charge the stable one. The cell has one defect for about 100 O, and a uniform background cancels any charge. Its O are matched to the perfect film's by the least movement, which also names any vacant site, and a distance from the defect is from the nearest of that site and its H. The O K edge is the absorption of X-rays by one O's 1s electron, in the dipole approximation, as the mean of three polarisations. The cell is made self-consistent, without spin, with a whole 1s electron or half of one taken from that O and from the cell, in the meta-GGA r²SCAN or LAK. With that density held, the empty levels are found at four special k-points. A line's energy is its level, plus the cost in total energy of the whole hole in the same functional, plus one constant for each method, which puts crystalline ZnO's highest peak at 537.6 eV, the median of seven published spectra, which span 1.1 eV. Lines are Gaussians, 1 eV wide at half height, and there are no vibrations or excitations of a second electron. Everything is for 528 to 548 eV. The edge is where the cross-section first reaches 0.25 Mb, the mean energy is weighted by it, and a peak is a maximum that stands out by 3% of the highest. An initial-state shift is the depth of r²SCAN's 1s level with no hole, less the mean in the perfect cell. For that, the levels of the half of the atoms that lie furthest from the defect are aligned with the perfect cell's. The O is the hydroxyl's, or at a vacancy the one within 4 Å whose level the vacancy changes most, up or down. It's compared with the O at the same site of the perfect film. A film's spectrum would be the mean over all its O. The initial-state shifts aren't corrected for the charged defect's periodic images or background. In, Ga and Zn count as bonded to O within 2.65, 2.35 and 2.5 Å, and to H within 2.45, 2.2 and 2.25, and H to O within 1.3.", "film's_making": "The film is modelled by 7 cubic, periodic and stoichiometric cells of 156 atoms, with no surface and no hydrogen of their own. A learned potential cooled each from a melt, at 30 K/ps from 1,900 to 700 K, at no pressure. Most compositions were cooled more slowly, but those like this one then tend to crystallise. 1 more of this film's cells was dropped for beginning to crystallise. r²SCAN relaxed the cells to zero pressure, though a cube keeps a shear stress of about 1 GPa, and aged them: it put a vacancy (neutral, and +2) or a proton at each O, or a hydride beside each metal atom, relaxed, undid that and relaxed again, and kept any form that was over 0.04 eV lower with no O–O or metal–metal bond. A wider search can still find lower ones. A sputtered or ALD film isn't made so, and its structure may differ.", "known_errors": "At three sites in r²SCAN with a whole hole, a 3×3×3 mesh in place of the four k-points changed the cross-section by 1% on average, and moved the edge and peaks by at most 0.1 eV, though a faint peak can come or go. No larger cell was tried, and no second code has repeated a spectrum.", "lab_check": "Six measured peaks of crystalline β-Ga₂O₃, In₂O₃ and Mg(OH)₂ were compared with our nearest ones. On the scale that we had fixed beforehand, from the highest peaks of ZnO and MgO, r²SCAN's with a whole hole were 1.0 eV off on average, or 30% of the peaks' spacing, which misses our bar of 15%. That matched different peaks of MgO, so after seeing the spectra we set the scale here on ZnO alone. On it the miss is 0.5 eV (15%) with a whole hole in either functional, which is no fresh test. Half a hole does as well on the oxides, but gives no separate first peak in the hydroxide. The heights weren't checked, and we found no measured spectrum of a film like these or of a defect.", "series": "O K edges: added H atoms in amorphous Ga–Zn oxide (Ga:Zn = 1:2)", "cell": {"name": "cell 6, site 99", "atoms_with_no_defect": "Ga24 Zn48 O84", "side_Å": 12.54, "film's_density_g/cm³": 5.14}, "charge": "+1", "hydrogen_is": "a hydroxyl", "atoms_within_4_Å_of_the_defect_or_described_below,_by_their_numbers_in_this_cell,_xyz_in_Å": "H 156: 0.00 0.00 0.00; O 95: 0.46 -0.66 0.59; O 122: -0.62 1.06 -1.20; Ga 14: 0.24 -0.14 2.40; Zn 43: 1.77 -1.50 -0.71; Zn 58: -2.39 0.51 -0.68; O 117: -2.37 -1.41 -0.55; O 134: -0.40 1.59 2.30; Zn 51: 0.06 0.28 -2.85; Zn 54: 1.25 2.32 1.46; O 79: 1.98 -0.29 -2.27; Zn 41: -0.29 2.92 -1.01; O 104: 2.78 2.00 0.19; O 76: -0.42 -1.61 -3.02; Zn 64: 2.82 1.28 -1.56; Ga 3: -1.64 -2.38 -1.96; O 98: -3.15 0.97 1.21; O 75: 1.91 -0.50 3.07; O 99: -1.09 -1.04 3.41; O 137: 1.49 -3.37 -1.02; Ga 20: -2.52 -2.86 0.67; Zn 65: -2.88 -0.25 2.63; O 81: 1.00 3.80 0.19; O 85: -1.67 3.57 0.30; O 105: 3.53 -1.82 0.22", "about_this_form": ["The film doesn't go back once this defect is undone, so its changes include a lasting rearrangement."], "O": "atom 95", "is": "a hydroxyl's O", "neighbours_(and_how_many_O_each_metal_has)": "Ga at 1.89 Å (4 O), Zn at 2.03 Å (4 O); H at 0.999 Å", "from_the_defect_Å": 1.0, "in_the_perfect_film": "Ga at 1.86 Å (4 O), Ga at 1.94 Å (5 O), Zn at 2.10 Å (4 O)", "moved_from_there_Å": 0.87, "initial-state_shift_in_r²SCAN_eV": 0.63, "of_which_the_change_from_the_perfect_film_eV": 0.47, "absorption_in_the_perfect_film": {"cross-section_in_Mb_at_every_0.5_eV_from_528_eV": {"r²SCAN, whole hole": "0.00 0.00 0.00 0.00 0.00 0.00 0.02 0.06 0.16 0.36 0.72 1.07 1.19 1.15 1.04 0.90 0.82 0.83 0.85 0.81 0.66 0.57 0.54 0.54 0.52 0.47 0.43 0.42 0.41 0.43 0.44 0.41 0.39 0.35 0.34 0.35 0.35 0.34 0.31 0.30 0.31", "r²SCAN, half a hole": "0.00 0.00 0.00 0.00 0.00 0.01 0.04 0.10 0.19 0.35 0.57 0.79 0.96 1.13 1.18 1.10 1.00 0.98 1.09 1.07 0.91 0.77 0.75 0.76 0.69 0.59 0.53 0.50 0.55 0.57 0.55 0.50 0.44 0.41 0.42 0.42 0.40 0.38 0.36 0.35 0.37", "LAK, whole hole": "0.00 0.00 0.00 0.00 0.00 0.00 0.02 0.07 0.17 0.37 0.74 1.08 1.17 1.11 0.98 0.87 0.82 0.81 0.82 0.78 0.65 0.57 0.54 0.52 0.51 0.46 0.41 0.40 0.40 0.42 0.43 0.40 0.38 0.35 0.33 0.34 0.34 0.33 0.30 0.29 0.30"}, "peaks_in_eV_(and_Mb)": {"r²SCAN, whole hole": "534.0 (1.19), 537.1 (0.86)", "r²SCAN, half a hole": "534.9 (1.18), 537.2 (1.10), 542.4 (0.57)", "LAK, whole hole": "534.0 (1.17), 542.8 (0.43)"}, "edge_eV": {"r²SCAN, whole hole": 532.27, "r²SCAN, half a hole": 532.23, "LAK, whole hole": 532.24}, "mean_energy_eV": {"r²SCAN, whole hole": 538.37, "r²SCAN, half a hole": 538.72, "LAK, whole hole": 538.35}}, "absorption_with_the_defect": {"cross-section_in_Mb_at_every_0.5_eV_from_528_eV": {"r²SCAN, whole hole": "0.00 0.00 0.00 0.00 0.00 0.00 0.00 0.00 0.01 0.04 0.13 0.28 0.44 0.62 0.77 0.86 0.91 0.92 0.92 1.01 1.03 1.05 1.21 1.32 1.04 0.69 0.55 0.56 0.59 0.55 0.50 0.46 0.46 0.45 0.42 0.39 0.37 0.37 0.36 0.31 0.26", "r²SCAN, half a hole": "0.00 0.00 0.00 0.00 0.00 0.00 0.00 0.00 0.02 0.07 0.15 0.25 0.36 0.48 0.60 0.72 0.80 0.77 0.84 0.93 0.87 0.73 0.76 1.03 1.33 1.34 1.15 1.04 0.93 0.80 0.70 0.67 0.65 0.62 0.57 0.53 0.52 0.49 0.41 0.34 0.31", "LAK, whole hole": "0.00 0.00 0.00 0.00 0.00 0.00 0.00 0.00 0.01 0.04 0.11 0.25 0.41 0.61 0.79 0.88 0.91 0.93 0.94 1.01 1.03 1.03 1.15 1.27 1.05 0.70 0.53 0.53 0.57 0.56 0.51 0.48 0.46 0.44 0.41 0.38 0.37 0.36 0.36 0.31 0.26"}, "peaks_in_eV_(and_Mb)": {"r²SCAN, whole hole": "539.4 (1.32)", "r²SCAN, half a hole": "537.6 (0.93), 540.2 (1.37)", "LAK, whole hole": "539.4 (1.27), 542.1 (0.58)"}, "edge_eV": {"r²SCAN, whole hole": 533.42, "r²SCAN, half a hole": 533.51, "LAK, whole hole": 533.52}, "mean_energy_eV": {"r²SCAN, whole hole": 539.57, "r²SCAN, half a hole": 540.3, "LAK, whole hole": 539.59}}, "change_from_the_perfect_film_eV": {"edge": {"r²SCAN, whole hole": 1.15, "r²SCAN, half a hole": 1.28, "LAK, whole hole": 1.28}, "mean energy": {"r²SCAN, whole hole": 1.2, "r²SCAN, half a hole": 1.58, "LAK, whole hole": 1.24}}, "run_times": ["r²SCAN ground state, with core levels and field gradients, in VASP, 2 runs (156 to 157 atoms): 469 to 522 s each on 16 vCPUs (AMD EPYC, Intel Xeon).", "r²SCAN single point with a core hole, and its absorption at that density, in VASP, 2 runs (156 to 157 atoms): 1,527 to 1,849 s each on 16 vCPUs (AMD EPYC).", "r²SCAN single point with half a core hole, and its absorption at that density, in VASP, 2 runs (156 to 157 atoms): 1,685 to 2,009 s each on 16 vCPUs (AMD EPYC).", "LAK single point with a core hole, and its absorption at that density, in VASP, 2 runs (156 to 157 atoms): 1,753 to 1,821 s each on 16 vCPUs (AMD EPYC).", "LAK ground state, with core levels and field gradients, in VASP, 2 runs (156 to 157 atoms): 425 to 619 s each on 16 vCPUs (AMD EPYC)."]}